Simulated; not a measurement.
{"fragment": "CH3C(C)NC", "formula": "C4H3N", "face": "CoAl(110)", "about": "Part of a network of reactions for the thermal atomic layer deposition of CoAl on itself. The slab was cut from the crystal at rev-vdW-DF2's lattice (a = 2.839 Å), and is 6.2 Å thick, with its lowest 50% of atoms held and Al and Co outermost. It's the face that NiAl and RhAl have lowest in rev-vdW-DF2, and its surface energy is 5% above that of CoAl's own lowest, (210), at the middle of the film's range of chemical potentials. In rev-vdW-DF2's tests of this slab with Cl, CO and an adatom, a finer k-mesh than the energies' moved an energy of adsorption by up to 0.02 eV (0.8%), a wider cell (where the site was the same) by 0.006 eV (0.3%), and more held layers by 0.04 eV (1.9%), where the percentages are of those energies' mean size. The clean slab has no moment in rev-vdW-DF2, but r²SCAN+rVV10 has a magnetic state that is 41 meV an atom lower, which isn't used.", "method": "Plane-wave PAW DFT. rev-vdW-DF2 made the structures and vibrations, from starts that learned potentials proposed, and r²SCAN+rVV10, optB88-vdW and RPBE are single points on those structures. optB88-vdW is close kin to rev-vdW-DF2, so their agreement shows little, and RPBE has no dispersion, so it binds large fragments too weakly. A star marks what is adsorbed. Each fragment is alone in its cell on a clean face, where a film that grows is crowded and rough. Energies are electronic, with no zero-point energy unless they say so. The slab is Al32Co32, with its lowest 32 atoms held, in a cell of 0.91 nm² by 25 Å, with a dipole correction. Its k-mesh is 2×2 shifted for structures and 3×3 shifted for energies, which are extrapolated from a Gaussian smearing of 0.2 eV. Each energy had a search for lower electronic states. rev-vdW-DF2's also tested for a magnet, and the other methods have spin only where it found one. Free molecules and solids were relaxed in rev-vdW-DF2 too, in cells and meshes of their own, and each method has one cutoff for them and the slab. Atoms count as bonded within 1.22 times the sum of their covalent radii plus 0.1 Å, and hollows of different stacking aren't told apart. Wavenumbers are with the slab held still, so by the reduced mass the stretch of a bond to one of its atoms is too low, by up to about half where that atom is much the lighter.", "search": "The learned potential PET-MAD relaxed 112 starts, which were made by docking it at random sites. It then tried 96 changes to the lowest. Another learned potential relaxed 144 more starts. DFT relaxed 3 of the proposed structures.", "known_errors": ["Against 9 binding energies of H, O and small molecules on Ru, Rh and Ir, derived from measurements, the mean absolute error was 0.33 eV (29% of the mean size) in rev-vdW-DF2, 0.49 (43%) in r²SCAN+rVV10, 0.33 (29%) in optB88-vdW and 0.29 (25%) in RPBE. In rev-vdW-DF2, all of them were too strong. RPBE's error is mostly that of NH₃ and two alkanes, which it binds too weakly or not at all. In rev-vdW-DF2, 7 differences between them of over 0.2 eV (0.61 on average) were 25% off, and 100% had the right sign. So rev-vdW-DF2 missed our pass mark (0.2 eV and 25%, with differences under 50% off and 85% right in sign). Trends between faces are barely tested. No measured case had a halogen, a precursor or a large ligand, or was on Mo or a compound.", "A random 75 early fragments were searched again, about three times as hard and from another seed. In rev-vdW-DF2 that found a state over 0.1 eV lower (3% of a mean formation energy) in 6 of them, by at most 0.8 eV. The larger ones among them had had about 50 to 65 starts on PET-MAD, where later ones have 112."], "first_starts_that_became_something_else_on_PET-MAD": {"CH3CC* + CN*": 2}, "formation_energy_eV": {"reaction": "4 CH4(g) + NH3(g) → CH3C(C)NC* + 8 H2(g)", "rev-vdW-DF2": 4.57, "r²SCAN+rVV10": 5.21, "optB88-vdW": 4.6, "RPBE": 5.9, "range": "1.33 eV, 26% of their mean size (0.64 eV without RPBE)", "signs": "agree"}, "in_rev-vdW-DF2": {"bonded": "C to 2 Al and 2 Co (×2)", "bonds_to_the_slab_Å": {"C1–Co(s)": [1.85, 1.99], "C1–Al(s)": [2.41, 2.44], "C4–Co(s)": [1.88, 1.94], "C4–Al(s)": [2.29, 2.34]}, "own_bonds_Å": {"C1–N2": 1.29, "N2–C3": 1.38, "C3–C4": 1.41, "C3–C5": 1.49, "C5–H6": 1.1, "C5–H7": 1.1, "C5–H8": 1.1}, "bader_charge_e": -1.68, "bader_charges_e": {"C1": -0.11, "N2": -1.16, "C3": 0.41, "C4": -0.93, "C5": 0.04, "H6": 0.03, "H7": 0.02, "H8": 0.03}, "work_function_eV": {"clean": 5.0, "with_it": 4.81}, "d_band_centre_of_the_bonded_atoms_when_clean_eV": -0.72, "moment_of_the_cell_μB": 0.8, "largest_move_of_a_slab_atom_Å": 0.24, "wavenumbers_cm-1": "16 107 126 168 212 271 357 375 407 528 535 622 893 986 996 1188 1325 1353 1401 1419 1443 2941 2990 3039", "poses_and_their_eV_above_it_on_the_structures_mesh": [["C to 2 Al and 2 Co (×2)", 0.0], ["C to 1 Al and 2 Co (×2)", 0.26], ["C to 2 Al and 1 Co; C to 1 Co; C to 1 Al and 2 Co", 0.46]], "structure_Å": "C1 0.00 0.00 1.19; N2 -0.35 -0.46 2.34; C3 -1.15 -1.59 2.39; C4 -1.51 -2.12 1.14; C5 -1.55 -2.14 3.72; H6 -2.08 -1.38 4.31; H7 -2.21 -3.01 3.58; H8 -0.67 -2.45 4.29; Al(s) -1.65 1.29 0.00; Al(s) 1.79 -1.14 0.00; Co(s) 0.78 1.08 -0.09; Co(s) -0.73 -1.08 -0.31; Al(s) -3.22 -1.02 0.07; Al(s) 0.14 -3.39 0.07; Co(s) -2.29 -3.27 -0.12"}, "doubts": ["Some of these results are doubtful; see the notes after them."], "notes_on_the_results": {"doubts": ["It has a moment, but r²SCAN+rVV10 would make the whole slab a magnet. So that method ran without spin, and its energy includes rev-vdW-DF2's change with spin, of -0.01 eV.", "It had the program's warning on its electronic state: unconfirmed state."]}, "run_times": ["a search for a fragment's poses with the learned potential PET-MAD (72 atoms): 450 s on 16 vCPUs (AMD EPYC).", "relaxations with a learned potential, and not DFT (72 atoms): 23 s on one shared H100.", "rev-vdW-DF2 relaxation of a slab, 4 runs (64 to 72 atoms): 17 to 520 s each on 16 vCPUs (AMD EPYC, Intel Xeon).", "rev-vdW-DF2 single point on a slab, with a search for lower electronic states, 4 runs (64 to 72 atoms): 11 to 779 s each on 16 vCPUs (AMD EPYC, Intel Xeon).", "r²SCAN+rVV10 single point on a slab, with a search for lower electronic states, 2 runs (64 to 72 atoms): 66 to 151 s each on 16 vCPUs (AMD EPYC, Intel Xeon).", "optB88-vdW single point on a slab, with a search for lower electronic states, 2 runs (64 to 72 atoms): 23 to 671 s each on 16 vCPUs (AMD EPYC).", "RPBE single point on a slab, with a search for lower electronic states, 2 runs (64 to 72 atoms): 18 to 461 s each on 16 vCPUs (AMD EPYC).", "rev-vdW-DF2 force constants of an adsorbate by finite differences in the DFT code, 2 runs (72 atoms): 372 to 374 s each on 16 vCPUs (AMD EPYC, Intel Xeon)."]}